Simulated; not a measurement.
{"material": "amorphous SiO₂/largely crystalline HfO₂ with an oxide layer of 75% W and 25% Rb", "family": "dipole layers between amorphous silica and largely crystalline hafnia", "design": {"dopant": "W", "codopant": "Rb", "share": 25}, "added_cations_1e14_per_cm2": {"Rb": 1.81, "W": 5.44}, "method": "Learned potentials made this structure. NEP89 quenched the two films, and PET-MAD relaxed them, and then, with every mass set to 25 u, melted the middle of the stack at 5000 K, held it at 3200 K for 4.5 ps, cooled it to 1400 K in 9 ps and then to 100 K, and relaxed it. r²SCAN at 500 eV (PAW, Γ point, dipole correction) then relaxed it for up to 12 steps, towards 0.12 eV/Å. Atoms tagged 0 stayed where the potentials put them, and those tagged 2 moved as one body. The undoped stacks' and crystalline oxides' values were calculated beforehand in the DFT code, with the same PAW files. A threshold shift is the vacuum step of a blank, which is the same stack with a layer of HfO₂, less this stack's.", "check_against_measurements": "This method missed its check: for six elements, differences between mean shifts were 0.32 V off, where 0.25 was allowed and predicting no change gives 0.44. That supports a large change's direction, and not its size. The other quantities are unchecked. No measured shift was compared for Rb. No measured shift was compared for W.", "limits": "There is no silicon channel, gate metal or fixed charge, and the layer was put at the interface by hand. The potentials have no explicit long-range electrostatics. PET-MAD's energies favour large dipoles more than r²SCAN's do, so it probably exaggerates differences between layers. The slab's free faces can set its gap. The melt's height is fixed by an assumed volume for each oxide, which the added thickness mostly repeats.", "note": "This is one small glass. Its step scatters from glass to glass by 0.6 to 1.2 V, depending on the layer, so only the mean of many is a prediction. A state's shares are as the DFT code divides it among the atoms, and another division would give other shares.", "zero_of_the_shifts": "The blank only adds HfO₂ to HfO₂, which should shift nothing, yet its vacuum step lies 0.26 ± 0.05 V from that of the stack with no layer, for an unknown cause. So the zero of these shifts is unsure by about that much, and those from the blank were mostly more negative than the measured ones.", "threshold_shift_of_all_cells_V": {"mean": -0.943, "standard_error": 0.091, "cells": 125, "mean_from_the_stack_with_no_layer": -0.665}, "r2SCAN": {"vacuum_step_hafnia_less_silica_eV": -0.986, "slab_gap_eV": 3.361, "highest_filled_state_shares": {"O": 0.96, "Si": 0.0, "Hf": 0.03, "W": 0.01, "Rb": 0.0}, "lowest_empty_state_shares": {"O": 0.38, "Si": 0.0, "Hf": 0.08, "W": 0.53, "Rb": 0.0}, "threshold_shift_V": -0.068, "largest_force_left_eV_per_angstrom": 0.117, "dopants": {"Rb": {"effective_coordination_number": 5.73, "oxygen_bond_angstrom": 2.975, "share_of_its_oxygens_on_Si": 0.17, "share_of_its_oxygens_on_Hf": 0.58}, "W": {"effective_coordination_number": 4.29, "oxygen_bond_angstrom": 1.817, "share_of_its_oxygens_on_Si": 0.0, "share_of_its_oxygens_on_Hf": 0.73}}, "Si_O_Si_bridges": 48, "oxygens_on_one_Si": 0, "O_O_bonds": 0}, "structure_from_the_learned_potentials": {"cell_angstrom": [10.5, 10.5, 31.0], "elements": "O Si O O O Si Si Si Si O O Si O O Si O O Si O O O Si O O O O O Si Si Si O O O O O Si O Si O Si O O O Si Si O O O Si Si O O Si O Si O O O O O O Si O O Si O O O O O O Si Hf O O Hf O Hf O Hf O O Hf O Hf O O O O O Hf Hf Hf O O Hf O O O Hf O Hf O Hf O O O O Hf Hf Hf Hf O Hf O O O Hf O O O O O Hf O Hf O O O O Hf O O O O Hf O O O O O Hf O O W O O W O O O O O W O O O O W W O Rb O O O O W O O O Rb", "tags": "000101101000011110101101111000110100010111000001100111101000011001010111222211211122221111112221221122221111221112222112212122111112211121222211111111111111111111111111111", "positions_angstrom": [[9.705, 2.914, 5.551], [5.353, 4.503, 6.962], [2.316, 9.972, 6.076], [6.145, 3.702, 10.864], [0.91, 6.389, 7.892], [9.206, 6.228, 12.08], [5.251, 10.432, 11.958], [0.956, 6.766, 6.293], [1.601, 7.04, 11.898], [6.154, 0.969, 8.158], [7.594, 1.298, 5.99], [10.492, 2.656, 8.702], [0.578, 3.699, 7.606], [7.664, 8.602, 10.634], [4.945, 2.652, 11.156], [1.525, 7.247, 10.297], [2.18, 10.065, 10.471], [9.18, 1.547, 6.328], [5.286, 10.084, 10.363], [6.654, 5.392, 6.583], [1.091, 3.657, 11.945], [2.277, 9.9, 12.092], [1.204, 1.643, 9.08], [0.994, 0.206, 12.704], [8.126, 7.241, 12.769], [5.6, 1.528, 12.134], [9.124, 4.6, 12.321], [7.882, 5.614, 7.588], [3.874, 9.891, 6.613], [2.011, 6.292, 9.078], [0.175, 6.701, 12.559], [6.41, 6.28, 10.227], [5.508, 2.968, 6.445], [2.595, 5.786, 12.219], [10.183, 0.298, 5.978], [0.75, 9.684, 6.542], [4.953, 0.424, 5.91], [7.747, 7.187, 9.871], [9.308, 1.839, 7.927], [2.415, 4.389, 11.38], [10.15, 0.09, 10.434], [3.687, 3.478, 11.743], [0.666, 5.363, 5.47], [6.073, 1.426, 6.592], [3.725, 6.947, 6.775], [9.153, 5.271, 6.744], [5.13, 4.514, 8.583], [2.248, 4.831, 9.809], [10.015, 3.395, 11.65], [10.303, 4.247, 6.285], [4.221, 5.457, 6.318], [9.882, 3.328, 10.039], [0.987, 0.086, 9.498], [8.913, 9.89, 12.593], [6.317, 4.753, 9.667], [3.804, 10.355, 8.177], [9.57, 1.962, 12.296], [2.442, 7.147, 5.839], [4.506, 8.368, 6.538], [0.769, 9.697, 8.175], [0.193, 8.203, 6.076], [7.748, 8.787, 12.298], [6.297, 9.44, 12.675], [7.91, 7.113, 8.239], [4.909, 0.551, 9.127], [2.18, 8.358, 12.583], [7.689, 4.542, 8.81], [4.384, 1.927, 9.818], [3.37, 6.848, 8.371], [3.748, 10.336, 12.556], [9.065, 6.434, 10.477], [10.012, 0.408, 12.02], [0.9, 6.547, 25.092], [0.891, 2.544, 23.524], [0.899, 5.07, 23.708], [4.398, 1.293, 25.104], [7.803, 6.303, 20.714], [4.398, 10.06, 21.225], [2.649, 5.396, 25.524], [0.978, 1.423, 21.516], [2.988, 1.218, 21.494], [5.279, 4.039, 17.331], [6.147, 3.956, 23.998], [6.15, 0.144, 25.53], [0.896, 1.29, 25.104], [7.896, 10.323, 23.71], [1.352, 9.892, 15.905], [6.028, 8.987, 17.092], [4.576, 7.899, 20.479], [9.632, 4.013, 21.832], [4.607, 8.258, 18.413], [4.334, 2.963, 21.338], [7.898, 6.546, 25.094], [4.394, 7.793, 23.516], [0.898, 10.325, 23.702], [0.556, 3.111, 18.182], [2.646, 2.586, 25.478], [7.893, 2.546, 23.518], [4.661, 10.233, 19.23], [9.392, 0.034, 19.218], [6.15, 7.836, 25.472], [7.897, 1.294, 25.102], [4.399, 10.321, 23.715], [2.648, 3.954, 24.002], [9.243, 1.297, 21.13], [6.197, 9.207, 21.912], [2.692, 9.138, 21.94], [0.166, 9.347, 18.14], [6.147, 9.208, 24.0], [9.647, 9.21, 23.988], [7.868, 8.143, 21.348], [0.836, 4.908, 20.852], [2.176, 4.9, 19.347], [4.398, 6.54, 25.099], [2.641, 7.839, 25.469], [9.64, 2.59, 25.48], [7.893, 7.796, 23.509], [1.032, 8.316, 21.049], [2.605, 3.963, 21.952], [9.649, 5.401, 25.522], [4.397, 5.07, 23.709], [5.972, 1.448, 17.336], [9.648, 7.841, 25.459], [4.068, 6.411, 21.608], [4.394, 2.542, 23.519], [2.646, 9.207, 23.994], [9.676, 8.85, 21.939], [1.011, 2.813, 20.168], [10.494, 6.721, 20.32], [8.629, 8.51, 19.548], [8.856, 6.421, 19.0], [9.649, 0.146, 25.52], [6.148, 5.394, 25.523], [7.043, 2.787, 19.577], [0.701, 10.288, 20.425], [8.029, 2.863, 21.365], [2.643, 0.144, 25.523], [4.52, 4.941, 20.378], [7.897, 5.073, 23.707], [0.9, 7.795, 23.506], [6.145, 2.587, 25.473], [9.646, 3.958, 24.003], [5.52, 1.28, 21.123], [4.202, 2.705, 19.25], [6.009, 1.334, 19.049], [3.394, 8.595, 16.85], [6.215, 6.266, 15.744], [3.663, 4.366, 18.443], [8.555, 10.269, 17.13], [2.031, 1.401, 17.848], [2.299, 8.266, 19.137], [7.323, 0.19, 19.402], [7.794, 8.969, 14.801], [6.246, 5.612, 17.347], [6.179, 3.711, 21.976], [8.683, 7.391, 17.107], [2.531, 3.85, 17.167], [6.37, 6.982, 18.569], [7.737, 8.821, 16.522], [1.598, 8.538, 17.396], [4.168, 6.133, 17.91], [8.062, 2.031, 15.508], [7.867, 4.967, 17.734], [0.403, 2.433, 16.026], [1.072, 6.995, 16.839], [9.678, 1.801, 18.38], [1.732, 1.189, 16.111], [10.102, 4.687, 19.011], [2.164, 6.516, 21.491], [3.07, 1.65, 15.138], [3.201, 5.965, 15.11]]}, "structure_after_r2SCAN": {"cell_angstrom": [10.5, 10.5, 31.0], "elements": "O Si O O O Si Si Si Si O O Si O O Si O O Si O O O Si O O O O O Si Si Si O O O O O Si O Si O Si O O O Si Si O O O Si Si O O Si O Si O O O O O O Si O O Si O O O O O O Si Hf O O Hf O Hf O Hf O O Hf O Hf O O O O O Hf Hf Hf O O Hf O O O Hf O Hf O Hf O O O O Hf Hf Hf Hf O Hf O O O Hf O O O O O Hf O Hf O O O O Hf O O O O Hf O O O O O Hf O O W O O W O O O O O W O O O O W W O Rb O O O O W O O O Rb", "tags": "000101101000011110101101111000110100010111000001100111101000011001010111222211211122221111112221221122221111221112222112212122111112211121222211111111111111111111111111111", "positions_angstrom": [[9.705, 2.914, 5.551], [5.353, 4.503, 6.962], [2.316, 9.972, 6.076], [6.148, 3.694, 10.857], [0.91, 6.389, 7.892], [9.203, 6.206, 12.068], [5.255, 10.421, 11.95], [0.956, 6.766, 6.293], [1.594, 7.038, 11.891], [6.154, 0.969, 8.158], [7.594, 1.298, 5.99], [10.492, 2.656, 8.702], [0.578, 3.699, 7.606], [7.675, 8.586, 10.665], [4.948, 2.646, 11.151], [1.522, 7.248, 10.29], [2.186, 10.064, 10.462], [9.18, 1.547, 6.328], [5.291, 10.076, 10.352], [6.654, 5.392, 6.583], [1.101, 3.632, 11.925], [2.282, 9.894, 12.083], [1.204, 1.643, 9.08], [1.0, 0.2, 12.695], [8.109, 7.194, 12.761], [5.601, 1.516, 12.115], [9.137, 4.582, 12.311], [7.882, 5.614, 7.588], [3.874, 9.891, 6.613], [2.011, 6.292, 9.078], [0.166, 6.7, 12.539], [6.411, 6.276, 10.224], [5.508, 2.968, 6.445], [2.585, 5.782, 12.21], [10.183, 0.298, 5.978], [0.75, 9.684, 6.542], [4.953, 0.424, 5.91], [7.749, 7.187, 9.877], [9.308, 1.839, 7.927], [2.418, 4.384, 11.373], [10.152, 0.08, 10.428], [3.696, 3.484, 11.734], [0.666, 5.363, 5.47], [6.073, 1.426, 6.592], [3.725, 6.947, 6.775], [9.153, 5.271, 6.744], [5.13, 4.514, 8.583], [2.246, 4.83, 9.802], [10.022, 3.377, 11.643], [10.303, 4.247, 6.285], [4.221, 5.457, 6.318], [9.88, 3.332, 10.03], [0.988, 0.085, 9.499], [8.929, 9.866, 12.586], [6.318, 4.75, 9.668], [3.804, 10.355, 8.177], [9.578, 1.947, 12.28], [2.442, 7.147, 5.839], [4.506, 8.368, 6.538], [0.769, 9.697, 8.175], [0.193, 8.203, 6.076], [7.751, 8.763, 12.343], [6.288, 9.421, 12.669], [7.91, 7.113, 8.239], [4.909, 0.551, 9.127], [2.175, 8.354, 12.575], [7.689, 4.542, 8.81], [4.379, 1.924, 9.814], [3.37, 6.848, 8.371], [3.753, 10.323, 12.543], [9.063, 6.411, 10.467], [10.015, 0.391, 12.016], [0.959, 6.43, 25.025], [0.951, 2.428, 23.457], [0.959, 4.953, 23.641], [4.457, 1.176, 25.037], [7.918, 6.207, 20.619], [4.459, 9.953, 21.164], [2.708, 5.28, 25.457], [1.043, 1.312, 21.468], [3.052, 1.104, 21.434], [5.424, 3.945, 17.305], [6.206, 3.839, 23.931], [6.209, 0.028, 25.463], [0.955, 1.173, 25.037], [7.955, 10.207, 23.643], [1.421, 9.814, 15.81], [6.105, 8.904, 17.028], [4.639, 7.788, 20.392], [9.69, 3.916, 21.766], [4.684, 8.169, 18.33], [4.385, 2.857, 21.271], [7.957, 6.429, 25.028], [4.454, 7.677, 23.449], [0.957, 10.208, 23.635], [0.691, 3.035, 18.138], [2.706, 2.47, 25.411], [7.952, 2.43, 23.451], [4.741, 10.127, 19.172], [9.457, -0.026, 19.142], [6.209, 7.719, 25.405], [7.956, 1.178, 25.035], [4.458, 10.204, 23.648], [2.707, 3.838, 23.935], [9.306, 1.209, 21.061], [6.255, 9.088, 21.845], [2.758, 9.012, 21.869], [0.234, 9.296, 18.052], [6.207, 9.091, 23.933], [9.706, 9.094, 23.921], [7.943, 8.04, 21.274], [0.897, 4.799, 20.793], [2.22, 4.696, 19.259], [4.458, 6.424, 25.032], [2.701, 7.722, 25.402], [9.699, 2.474, 25.413], [7.953, 7.679, 23.442], [1.1, 8.223, 20.951], [2.654, 3.847, 21.887], [9.708, 5.284, 25.455], [4.456, 4.953, 23.642], [6.013, 1.318, 17.275], [9.707, 7.725, 25.392], [4.126, 6.33, 21.552], [4.454, 2.426, 23.452], [2.706, 9.09, 23.927], [9.748, 8.724, 21.873], [1.068, 2.697, 20.122], [10.589, 6.625, 20.207], [8.711, 8.432, 19.482], [8.946, 6.35, 18.906], [9.708, 0.03, 25.453], [6.207, 5.278, 25.456], [7.118, 2.682, 19.495], [0.755, 10.191, 20.359], [8.082, 2.764, 21.296], [2.702, 0.028, 25.456], [4.546, 4.858, 20.306], [7.956, 4.957, 23.64], [0.959, 7.679, 23.438], [6.204, 2.47, 25.406], [9.705, 3.841, 23.936], [5.583, 1.174, 21.062], [4.307, 2.609, 19.186], [6.061, 1.23, 18.988], [3.466, 8.536, 16.785], [6.237, 6.152, 15.637], [3.769, 4.289, 18.377], [8.624, 10.249, 17.026], [2.173, 1.284, 17.778], [2.365, 8.196, 19.056], [7.393, 0.097, 19.341], [7.816, 8.89, 14.695], [6.362, 5.519, 17.246], [6.229, 3.615, 21.9], [8.737, 7.369, 17.011], [2.689, 3.77, 17.067], [6.46, 6.866, 18.487], [7.805, 8.798, 16.427], [1.661, 8.482, 17.316], [4.246, 6.042, 17.829], [8.139, 2.271, 15.769], [8.016, 4.912, 17.546], [0.541, 2.378, 15.976], [1.129, 6.937, 16.761], [9.794, 1.733, 18.307], [1.84, 1.104, 16.044], [10.16, 4.582, 18.941], [2.228, 6.402, 21.403], [3.186, 1.541, 15.074], [3.336, 6.024, 15.033]]}, "run_times": ["melt and quench of 2 cells with the learned potential PET-MAD, 64 runs (171 atoms): 2,789 to 5,677 s each on 4 vCPUs (AMD EPYC, Intel Xeon).", "r²SCAN relaxation, 128 runs (171 atoms): 146 to 1,477 s each on 16 vCPUs (AMD EPYC, Intel Xeon).", "HSE06 single point, 4 runs (171 atoms): 483 to 1,180 s each on 16 vCPUs (AMD EPYC, Intel Xeon)."]}